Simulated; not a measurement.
{"formula": "La2Fe2O7", "space_group": "Fd-3m", "property": "optical response and colour of a metal", "method": {"name": "r²SCAN+U (U = 2.5 eV on Fe)", "program": "dft", "known_error": "In our tests on 21 metals, its reflectance near 633 nm missed the measured one by 4 percentage points in the median, but by 19 to 28 in copper, TiN and AuAl₂, and in an earlier test by 38 in VN."}, "notes": ["The spectrum is that of independent particles, without local fields or spin–orbit coupling. The free electrons' damping isn't calculated, but taken as 0.1 eV. The transitions between bands are smeared by 0.1 eV, and their lifetimes, which would smooth peaks and dips, are left out.", "A reflectance is a flat surface's at normal incidence, and the colour is that of its mirror reflection in daylight. They and ε are means over polarisations. The film is free-standing and has that mean ε, and the sunlight is AM1.5G. The sphere is far smaller than the wavelength, and a value for a range is a mean over photon energy. The dip is the lowest clear local minimum from 390 to 750 nm, and its place is only rough.", "These are the figures of the magnetic order that is given, and can change much with that order. The plasma energy and colour can be far off if the moments are false. r²SCAN+U misplaces the f levels of La, so the transitions from or to them are unreliable.", "The lowest plasmon is taken as the first energy at which ε₁ rises through zero with an ε₂ under 2, or under 5 if that zero is sharp. The strongest peak of energy loss can lie far higher. Over 8 eV ε₁ often grazes zero, so the plasmon can be many eV wide, and another zero could have counted. Its energy hasn't been tested against measurement.", "The remaining notes are on the crystal's structure and ground state.", "r²SCAN+U can choose the wrong magnetic order, or give one to a crystal that really has none."], "caution": "The crystal's structure or ground state is in some doubt; see the notes after the results.", "structure": {"origin_choice": 2, "cell": {"a": 10.389}, "sites": [["La", "16c", 0, 0, 0], ["Fe", "16d", 0.5, 0.5, 0.5], ["O", "8a", 0.125, 0.125, 0.125], ["O", "48f", 0.4265, 0.125, 0.125]], "relaxed_in": "r²SCAN+U (U = 2.5 eV on Fe)", "starting_structure": "a guess, made by putting other elements into another crystal's structure, and relaxing or resizing it with learned potentials"}, "values": {"unscreened_plasma_energy_of_free_electrons_eV": 2.2, "lowest_plasmon_eV": 12.86, "interband_onset_eV": null, "reflectance_percent": {"450 nm": 29, "550 nm": 19, "633 nm": 15, "650 nm": 14}, "permittivity_at_633_nm": {"ε1": 4.3, "ε2": 2.1}, "dip_in_reflectance": {"wavelength_nm": 740, "reflectance_percent": 12}, "interband_ε2": {"0.5 eV": 7.4, "0.75 eV": 10, "1 eV": 11, "1.25 eV": 5.3, "1.5 eV": 3.0, "2 eV": 2.2, "3 eV": 5.8, "5 eV": 2.2}, "colour_CIELAB": {"L*": 51, "a*": -1, "b*": -13, "C*": 13}, "sunlight_absorbed_by_an_opaque_piece_percent": 73, "daylight_through_a_10_nm_film_percent": 70, "absorption_of_a_small_sphere_in_water_um2_per_um3": {"400 to 700 nm": 12, "700 to 1350 nm": 14}, "mean_interband_ε2_from_800_to_2500_nm": 7.9}, "ground_state": {"method": "r²SCAN+U", "program": "dft", "energy_above_hull_meV_per_atom": 135, "magnetic_order": "ferromagnetic"}, "notes_on_the_results": {"notes": ["The mean ε₁ first rises through zero at 0.59 eV, but with an ε₂ of 12 that is too damped to count as a plasmon. The lowest zero that is sharp, or has little loss, is the plasmon at 12.86 eV.", "Up to 8 eV, the mean ε₂ of the transitions between bands has local peaks of 11 at 1.0 eV, 6.7 at 2.8 eV and 3.9 at 6.8 eV. It is already over 1 at 0.3 eV, the lowest energy that is looked at, so no onset is given. A clear window, in which it stays under 1 just above the plasmon, is looked for only where the plasmon lies under 5 eV.", "Between 0.5 and 5 eV, a small sphere of it in water absorbs with its most prominent peak at 3.54 eV, where its cross-section for each volume is 46 μm² per μm³ and ε is 0.62 + 4.0i. The sphere's plasmon needs ε₁ near −3.5 and a small ε₂.", "The remaining notes are on the crystal's structure and ground state.", "The Fe ions lie on a symmetry axis and, by a rough count from the net moment, may have their d level partly filled, and no run started from a Jahn–Teller distortion that alternates from ion to ion. So r²SCAN+U could have missed a gap that needs such a distortion, or an order of the orbitals or charges.", "The crystal comes out as a metal with its U, which suits insulators: a U favours moments, and an order of charges or orbitals that would open a gap can be missed."]}, "run_times": {"this_property": ["r²SCAN+U single point with independent-particle optics (22 atoms, 8×8×8 k-mesh, 262 bands, k·p interpolation between the k-points, spin-polarised): 95 s on 16 vCPUs (AMD EPYC)."]}}